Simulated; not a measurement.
{"formula": "K3IrF6", "space_group": "P2_1/c", "property": "Mössbauer parameters", "of": {"nucleus": "193Ir"}, "method": {"name": "r²SCAN", "program": "dft", "known_error": "These runs use's own PAW data, which differ from the ground state's."}, "notes": ["Spin–orbit coupling is left out, which can move the gradients at and beside Ir. In our tests it moved some heavy elements' by next to nothing, and Bi's in Bi₂Se₃ by over half.", "The remaining notes are on the crystal's structure and ground state.", "In our tests on compounds of Rh, Ir, Pd, Pt or Au with oxygen or a halogen, the gap in r²SCAN was typically 30 to 50% narrower than HSE06's, which may itself be too wide.", "With spin–orbit coupling a gap in r²SCAN is usually too narrow, so it needn't be nearer the real one than the gap without."], "structure": {"cell": {"a": 6.076, "b": 6.374, "c": 10.565, "beta": 124.47}, "sites": [["K", "2a", 0, 0, 0], ["K", "4e", 0.2692, 0.0597, 0.7503], ["Ir", "2d", 0.5, 0, 0.5], ["F", "4e", 0.1816, 0.0397, 0.2819], ["F", "4e", 0.277, 0.6759, 0.046], ["F", "4e", 0.3935, 0.2356, 0.0586]], "relaxed_in": "r²SCAN", "starting_structure": "a calculated one from the Alexandria database"}, "values": {"sites": {"Ir": {"isomer_shift_mm_per_s": -3.1, "quadrupole_splitting_mm_per_s": 0.26, "Vzz_1e21_V_per_m2": 1.58, "asymmetry": 0.63, "Vzz_axis": "at 66° to its shortest bond (to F)"}}}, "ground_state": {"method": "r²SCAN", "program": "dft", "energy_above_hull_meV_per_atom": 13, "magnetic_order": "none"}, "notes_on_the_results": {"notes": ["The parameters are for atoms at rest. Velocities are for the γ ray of 73 keV. The splitting has the sign of eQVzz, for the ground level's tabulated quadrupole moment Q of +751 mb (Stone, IAEA, INDC(NDS)-0833, 2021).", "By Löwdin's projections in the DFT code, Ir's d orbitals hold 7.16 electrons, and dxy + dx²−y² − (dxz + dyz)/2 − dz² is +0.03, with z along the axis of Vzz. These counts move charge from anions to cations, so they compare only between sites with like neighbours, and to about 0.03 electron. A positive imbalance makes Vzz more positive, but uneven p orbitals, which aren't counted, often outweigh it.", "The isomer shift is against Ir metal, from the density at the nucleus by a straight line that is fitted to the measured shifts of 7 sites. So few sites make the known error itself unsure, and five of them are complex ions, which we calculated in salts of our own choice.", "The remaining notes are on the crystal's structure and ground state.", "The crystal lies 13 meV per atom above another structure of this formula, one built by analogy with a form of K₃IrCl₆, in space group P2_1/c too but with its atoms arranged differently."]}, "run_times": {"this_property": ["r²SCAN single point with electric field gradients (20 atoms, 120 k-points): 63 s on 4 vCPUs (Intel Xeon).", "r²SCAN single point (20 atoms, 120 k-points): 11 s on 16 vCPUs (Intel Xeon).", "Together these used 7.1 vCPU-minutes."]}}